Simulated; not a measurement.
{"formula": "K2NaOI", "space_group": "P4/mmm", "property": "Bader charges", "method": {"name": "r²SCAN+rVV10, with Bader's analysis of the density", "program": "our DFT code", "known_error": "In our tests on over 100 crystals, our DFT code's and VASP's mean charges of an element differed by 0.01 e in the median, and by about 0.3 e at most, in perchlorates, where our DFT code's match a calculation with all the electrons."}, "notes": ["A Bader charge is not an oxidation state: in a salt it's usually smaller, and in an alloy it also counts how the atoms share the space.", "Our own script averages the atoms' charges, and gives any maximum of the density on a bond between two like atoms of a non-metal or metalloid to those atoms.", "The values leave out spin–orbit coupling.", "The remaining notes are on the crystal's structure and ground state.", "The gap in r²SCAN+rVV10 is typically 20 to 30% too narrow, by our tests."], "values": {"mean_charges_e": {"K": 0.78, "Na": 0.84, "O": -1.56, "I": -0.84}, "mean_basin_volumes_Å3": {"K": 20.9, "Na": 11.3, "O": 23.6, "I": 54.5}}, "structure": {"cell": {"a": 5.367, "c": 4.562}, "sites": [["K", "2e", 0, 0.5, 0.5], ["Na", "1a", 0, 0, 0], ["O", "1b", 0, 0, 0.5], ["I", "1c", 0.5, 0.5, 0]], "relaxed_in": "r²SCAN+rVV10", "starting_structure": "a calculated one from the Alexandria database"}, "ground_state": {"method": "r²SCAN+rVV10", "program": "our DFT code", "energy_above_hull_meV_per_atom": 49, "magnetic_order": "none"}, "run_times": {"this_property": ["Our DFT code, r²SCAN+rVV10 single point with Bader charges (5 atoms, 288 k-points): 7 s on 4 vCPUs (Intel Xeon)."]}}